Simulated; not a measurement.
{"material": "amorphous SiO₂/largely crystalline HfO₂ with an oxide layer of 75% Sc and 25% C", "family": "dipole layers between amorphous silica and largely crystalline hafnia", "design": {"dopant": "Sc", "codopant": "C", "share": 25}, "added_cations_1e14_per_cm2": {"C": 1.81, "Sc": 5.44}, "method": "Learned potentials made this structure. NEP89 quenched the two films, and PET-MAD relaxed them, and then, with every mass set to 25 u, melted the middle of the stack at 5000 K, held it at 3200 K for 4.5 ps, cooled it to 1400 K in 9 ps and then to 100 K, and relaxed it. r²SCAN at 500 eV (PAW, Γ point, dipole correction) then relaxed it for up to 12 steps, towards 0.12 eV/Å. Atoms tagged 0 stayed where the potentials put them, and those tagged 2 moved as one body. The undoped stacks' and crystalline oxides' values were calculated beforehand in the DFT code, with the same PAW files. A threshold shift is the vacuum step of a blank, which is the same stack with a layer of HfO₂, less this stack's. In trials with C alone, no chain of bonds joined the silica to the hafnia in 12 of 16 cells. The shift of such a cell is that of two separate faces with the oxide between them, and not of a bonded gate stack. About half of the carbon was free CO₂.", "check_against_measurements": "This method missed its check: for six elements, differences between mean shifts were 0.32 V off, where 0.25 was allowed and predicting no change gives 0.44. That supports a large change's direction, and not its size. The other quantities are unchecked. No measured shift was compared for C. Measured with Sc alone, in other stacks: −0.05 V for a whole film of its oxide, with fixed charge taken out (Adachi et al., ECS Transactions 11(4), 157, 2007).", "limits": "There is no silicon channel, gate metal or fixed charge, and the layer was put at the interface by hand. The potentials have no explicit long-range electrostatics. PET-MAD's energies favour large dipoles more than r²SCAN's do, so it probably exaggerates differences between layers. The slab's free faces can set its gap. The melt's height is fixed by an assumed volume for each oxide, which the added thickness mostly repeats.", "note": "This is one small glass. Its step scatters from glass to glass by 0.6 to 1.2 V, depending on the layer, so only the mean of many is a prediction. A state's shares are as the DFT code divides it among the atoms, and another division would give other shares.", "zero_of_the_shifts": "The blank only adds HfO₂ to HfO₂, which should shift nothing, yet its vacuum step lies 0.26 ± 0.05 V from that of the stack with no layer, for an unknown cause. So the zero of these shifts is unsure by about that much, and those from the blank were mostly more negative than the measured ones. This layer's mean shift is negative from the blank and positive from the stack with no layer, so the calculation doesn't show which way it moves a threshold.", "threshold_shift_of_all_cells_V": {"mean": -0.112, "standard_error": 0.085, "cells": 128, "mean_from_the_stack_with_no_layer": 0.152}, "r2SCAN": {"vacuum_step_hafnia_less_silica_eV": -1.561, "slab_gap_eV": 4.238, "highest_filled_state_shares": {"O": 0.94, "Si": 0.0, "Hf": 0.05, "Sc": 0.01, "C": 0.0}, "lowest_empty_state_shares": {"O": 0.38, "Si": 0.0, "Hf": 0.55, "Sc": 0.07, "C": 0.0}, "threshold_shift_V": 0.21, "largest_force_left_eV_per_angstrom": 0.111, "dopants": {"C": {"effective_coordination_number": 2.49, "oxygen_bond_angstrom": 1.221, "share_of_its_oxygens_on_Si": 0.0, "share_of_its_oxygens_on_Hf": 0.2}, "Sc": {"effective_coordination_number": 4.8, "oxygen_bond_angstrom": 2.059, "share_of_its_oxygens_on_Si": 0.21, "share_of_its_oxygens_on_Hf": 0.79}}, "Si_O_Si_bridges": 44, "oxygens_on_one_Si": 8, "O_O_bonds": 0}, "structure_from_the_learned_potentials": {"cell_angstrom": [10.5, 10.5, 29.0], "elements": "O O O O Si O O Si O Si O Si O O O O O Si Si O O Si Si Si O Si O O O Si O O O Si Si O O O Si O Si O O Si O Si O O Si O O O O O Si O O O O O O Si O Si Si O O O Si O O Si O O Hf O O O O O Hf O Hf Hf O O O Hf Hf O Hf Hf O O Hf Hf O O O O O O O O O Hf O O Hf Hf O O O O O O O Hf O O O Hf Hf Hf O Hf Hf O O O Hf O O O Hf O O O Hf O Hf O Hf O Sc Sc Sc Sc O O O O Sc O C O O O O O O Sc O C O", "tags": "111010101100111010101010011111110101000001110000000000011001110011110001112212122212112122222111111122121221212212112121112111222212211221112122111111111111111111111", "positions_angstrom": [[2.557, 5.761, 11.568], [7.706, 8.441, 9.562], [9.654, 2.634, 12.144], [5.884, 2.443, 5.561], [1.896, 0.322, 16.199], [0.564, 1.267, 5.476], [7.077, 2.057, 11.946], [8.22, 1.629, 8.361], [8.794, 6.126, 9.541], [3.736, 5.3, 10.552], [4.979, 0.571, 7.326], [3.121, 4.092, 7.744], [6.714, 9.866, 11.671], [0.626, 9.587, 9.536], [6.012, 0.879, 18.541], [8.508, 2.124, 5.321], [9.208, 10.04, 11.105], [9.2, 8.319, 5.938], [1.505, 8.352, 9.084], [8.0, 7.351, 5.332], [5.722, 0.982, 9.86], [5.835, 0.018, 8.579], [7.972, 8.954, 11.07], [1.862, 1.843, 8.838], [3.276, 1.653, 5.692], [4.38, 7.799, 9.123], [8.456, 2.259, 9.826], [3.139, 4.965, 9.09], [10.307, 5.739, 11.779], [1.178, 6.612, 11.601], [8.025, 4.552, 11.413], [0.973, 7.166, 10.068], [7.012, 6.582, 7.609], [8.819, 5.977, 11.167], [3.934, 6.487, 6.23], [3.031, 8.555, 9.573], [9.583, 1.3, 7.558], [5.411, 6.386, 5.536], [4.66, 1.943, 6.51], [0.157, 7.94, 5.289], [6.974, 6.236, 6.008], [1.67, 9.478, 15.285], [3.084, 1.977, 9.908], [8.31, 2.92, 11.314], [1.915, 0.639, 7.746], [9.534, 1.0, 5.954], [1.792, 3.168, 7.876], [2.84, 7.321, 5.371], [8.152, 7.243, 8.569], [7.395, 0.229, 8.173], [2.162, 9.77, 5.485], [4.149, 7.168, 7.672], [7.429, 4.682, 5.689], [3.195, 5.057, 6.456], [1.643, 8.293, 5.868], [4.61, 1.342, 12.056], [4.719, 6.606, 10.221], [9.048, 9.944, 5.687], [7.467, 2.858, 7.603], [8.294, 7.47, 11.788], [4.322, 3.917, 11.184], [6.058, 0.894, 11.44], [4.41, 3.12, 7.6], [1.981, 0.748, 6.101], [3.551, 2.451, 11.425], [0.584, 1.537, 9.86], [5.421, 9.009, 8.922], [2.299, 2.621, 12.418], [7.337, 3.072, 5.995], [9.196, 7.953, 7.541], [1.437, 8.235, 7.465], [0.207, 0.145, 10.658], [8.86, 1.137, 18.889], [3.886, 0.524, 19.91], [2.248, 0.499, 23.283], [0.496, 6.897, 23.708], [3.791, 7.371, 16.071], [2.252, 9.746, 21.699], [5.676, 3.41, 17.999], [5.749, 9.753, 21.696], [9.248, 0.5, 23.281], [5.749, 7.226, 21.896], [9.465, 9.911, 19.644], [5.748, 0.503, 23.28], [0.683, 3.955, 17.291], [5.901, 6.158, 17.96], [5.748, 1.976, 21.89], [9.083, 4.825, 19.574], [7.5, 8.34, 22.179], [7.499, 4.457, 23.652], [5.748, 5.752, 23.284], [0.5, 3.085, 22.181], [4.0, 4.456, 23.656], [7.889, 1.339, 16.296], [5.597, 9.845, 19.641], [0.027, 2.176, 18.34], [5.764, 8.674, 18.008], [7.456, 3.469, 20.031], [4.032, 8.483, 19.988], [7.717, 7.91, 16.139], [0.499, 4.455, 23.653], [9.249, 7.221, 21.887], [9.416, 8.809, 17.947], [7.502, 6.9, 23.706], [0.445, 3.278, 20.003], [7.5, 3.089, 22.179], [2.249, 7.218, 21.893], [8.95, 3.578, 17.93], [3.998, 8.338, 22.183], [2.244, 4.419, 19.471], [7.499, 9.707, 23.654], [0.497, 9.705, 23.65], [0.617, 5.79, 19.471], [2.249, 1.968, 21.892], [0.407, 0.803, 16.829], [0.731, 0.572, 19.513], [3.997, 6.898, 23.711], [4.179, 7.378, 17.94], [9.25, 1.971, 21.892], [7.549, 8.855, 19.925], [4.028, 3.369, 20.095], [2.09, 3.517, 15.901], [3.998, 3.089, 22.181], [7.451, 7.443, 18.232], [9.255, 8.647, 14.747], [2.328, 9.804, 19.489], [2.248, 5.749, 23.285], [5.748, 4.504, 21.698], [3.998, 1.648, 23.707], [4.0, 9.706, 23.656], [0.586, 2.127, 13.344], [7.498, 1.65, 23.705], [9.246, 9.749, 21.696], [10.107, 0.598, 14.279], [5.731, 4.721, 19.476], [9.25, 4.498, 21.695], [0.499, 1.646, 23.711], [2.22, 8.216, 18.16], [0.414, 7.317, 18.172], [9.094, 6.158, 17.865], [9.248, 5.751, 23.279], [2.292, 1.593, 15.22], [0.5, 8.334, 22.178], [2.251, 4.497, 21.7], [2.28, 6.853, 15.04], [9.746, 4.89, 16.21], [7.348, 2.23, 17.98], [0.485, 9.368, 13.646], [2.865, 5.001, 15.001], [0.502, 8.558, 20.054], [7.499, 6.049, 19.833], [8.952, 6.44, 14.985], [9.138, 0.017, 15.953], [0.35, 3.573, 14.775], [6.688, 3.558, 14.998], [1.308, 7.584, 12.926], [0.958, 0.16, 12.102], [2.751, 3.126, 17.89], [2.858, 0.27, 17.526], [3.684, 5.744, 19.117], [0.799, 6.493, 16.375], [4.245, 1.948, 18.532], [7.727, 4.034, 15.23], [8.637, 7.617, 15.289], [5.651, 3.123, 14.764]]}, "structure_after_r2SCAN": {"cell_angstrom": [10.5, 10.5, 29.0], "elements": "O O O O Si O O Si O Si O Si O O O O O Si Si O O Si Si Si O Si O O O Si O O O Si Si O O O Si O Si O O Si O Si O O Si O O O O O Si O O O O O O Si O Si Si O O O Si O O Si O O Hf O O O O O Hf O Hf Hf O O O Hf Hf O Hf Hf O O Hf Hf O O O O O O O O O Hf O O Hf Hf O O O O O O O Hf O O O Hf Hf Hf O Hf Hf O O O Hf O O O Hf O O O Hf O Hf O Hf O Sc Sc Sc Sc O O O O Sc O C O O O O O O Sc O C O", "tags": "111010101100111010101010011111110101000001110000000000011001110011110001112212122212112122222111111122121221212212112121112111222212211221112122111111111111111111111", "positions_angstrom": [[2.568, 5.698, 11.513], [7.728, 8.449, 9.566], [9.675, 2.643, 12.083], [5.884, 2.443, 5.561], [2.002, 0.266, 15.787], [0.564, 1.267, 5.476], [7.085, 2.042, 11.963], [8.22, 1.629, 8.361], [8.771, 6.104, 9.525], [3.782, 5.28, 10.522], [4.979, 0.571, 7.326], [3.121, 4.092, 7.744], [6.747, 9.86, 11.664], [0.598, 9.54, 9.505], [6.152, 0.934, 18.19], [8.508, 2.124, 5.321], [9.282, 9.959, 11.178], [9.2, 8.319, 5.938], [1.512, 8.325, 9.062], [8.0, 7.351, 5.332], [5.741, 0.979, 9.864], [5.835, 0.018, 8.579], [7.99, 8.923, 11.084], [1.862, 1.843, 8.838], [3.276, 1.653, 5.692], [4.38, 7.798, 9.123], [8.444, 2.228, 9.833], [3.15, 4.97, 9.075], [10.309, 5.67, 11.692], [1.177, 6.524, 11.465], [7.99, 4.533, 11.407], [0.974, 7.074, 9.943], [7.012, 6.582, 7.609], [8.801, 5.94, 11.147], [3.934, 6.487, 6.23], [3.024, 8.539, 9.591], [9.583, 1.3, 7.558], [5.411, 6.386, 5.536], [4.66, 1.943, 6.51], [0.157, 7.94, 5.289], [6.974, 6.236, 6.008], [1.762, 9.429, 14.878], [3.101, 1.947, 9.877], [8.301, 2.909, 11.31], [1.915, 0.639, 7.746], [9.534, 1.0, 5.954], [1.792, 3.168, 7.876], [2.84, 7.321, 5.371], [8.152, 7.243, 8.569], [7.395, 0.229, 8.173], [2.162, 9.77, 5.485], [4.149, 7.168, 7.672], [7.429, 4.682, 5.689], [3.195, 5.057, 6.456], [1.643, 8.293, 5.868], [4.615, 1.326, 12.036], [4.74, 6.604, 10.212], [9.048, 9.944, 5.687], [7.467, 2.858, 7.603], [8.287, 7.425, 11.774], [4.405, 3.899, 11.116], [6.073, 0.88, 11.445], [4.41, 3.12, 7.6], [1.981, 0.748, 6.101], [3.604, 2.453, 11.368], [0.558, 1.533, 9.808], [5.418, 9.011, 8.93], [2.331, 2.702, 12.305], [7.337, 3.072, 5.995], [9.196, 7.953, 7.541], [1.437, 8.235, 7.465], [0.217, 0.133, 10.59], [9.011, 1.103, 18.216], [3.965, 0.512, 19.463], [2.303, 0.509, 22.792], [0.55, 6.908, 23.216], [3.908, 7.475, 15.59], [2.306, 9.756, 21.208], [5.694, 3.39, 17.469], [5.804, 9.763, 21.204], [9.302, 0.51, 22.79], [5.803, 7.236, 21.405], [9.531, 9.956, 19.162], [5.803, 0.513, 22.789], [0.989, 4.313, 17.03], [5.933, 6.153, 17.527], [5.803, 1.986, 21.399], [9.169, 4.795, 19.087], [7.554, 8.35, 21.688], [7.554, 4.468, 23.161], [5.803, 5.762, 22.793], [0.554, 3.095, 21.69], [4.054, 4.467, 23.165], [7.805, 1.248, 15.781], [5.679, 9.844, 19.16], [0.249, 2.194, 17.865], [5.834, 8.674, 17.546], [7.526, 3.45, 19.484], [4.087, 8.473, 19.509], [7.678, 7.793, 15.734], [0.553, 4.465, 23.162], [9.304, 7.231, 21.396], [9.463, 8.831, 17.469], [7.556, 6.91, 23.215], [0.43, 3.301, 19.551], [7.554, 3.1, 21.688], [2.303, 7.228, 21.402], [9.168, 3.562, 17.371], [4.052, 8.348, 21.692], [2.22, 4.436, 18.978], [7.553, 9.718, 23.163], [0.552, 9.715, 23.159], [0.632, 5.844, 19.12], [2.303, 1.978, 21.401], [0.537, 0.72, 16.453], [0.81, 0.595, 19.107], [4.051, 6.908, 23.22], [4.228, 7.397, 17.452], [9.304, 1.982, 21.401], [7.62, 8.857, 19.462], [4.093, 3.395, 19.587], [2.204, 3.547, 15.578], [4.052, 3.099, 21.69], [7.487, 7.414, 17.807], [9.213, 8.624, 14.416], [2.4, 9.802, 19.014], [2.303, 5.759, 22.794], [5.802, 4.514, 21.206], [4.052, 1.658, 23.216], [4.054, 9.717, 23.165], [0.655, 2.057, 13.188], [7.552, 1.66, 23.214], [9.301, 9.759, 21.205], [10.126, 0.544, 14.058], [5.784, 4.677, 18.97], [9.304, 4.508, 21.204], [0.553, 1.657, 23.22], [2.268, 8.19, 17.714], [0.457, 7.336, 17.751], [9.167, 6.158, 17.439], [9.303, 5.761, 22.788], [2.338, 1.584, 14.847], [0.554, 8.345, 21.687], [2.305, 4.507, 21.209], [2.348, 6.963, 14.633], [9.905, 4.998, 15.81], [7.456, 2.245, 17.42], [0.429, 9.338, 13.371], [2.9, 5.066, 14.721], [0.544, 8.592, 19.566], [7.559, 6.018, 19.371], [8.949, 6.397, 14.544], [9.141, -0.043, 15.729], [0.421, 3.541, 14.624], [6.46, 3.609, 14.656], [1.309, 7.57, 12.711], [1.071, 0.192, 11.965], [2.51, 2.739, 17.615], [3.016, 0.154, 17.068], [3.644, 5.679, 18.452], [0.781, 6.655, 15.885], [4.316, 1.916, 18.101], [7.515, 4.034, 14.913], [8.612, 7.56, 14.89], [5.408, 3.205, 14.405]]}, "run_times": ["melt and quench of 2 cells with the learned potential PET-MAD, 64 runs (165 atoms): 2,082 to 5,912 s each on 4 vCPUs (AMD EPYC, Intel Xeon).", "r²SCAN relaxation, 128 runs (165 atoms): 123 to 1,053 s each on 16 vCPUs (AMD EPYC, Intel Xeon).", "HSE06 single point, 4 runs (165 atoms): 531 to 640 s each on 16 vCPUs (AMD EPYC, Intel Xeon)."]}